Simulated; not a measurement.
{"property": "core-level binding energies and their shifts (XPS)", "surface": "bare NiAl(110)", "species": "N2O (nitrous oxide), adsorbed whole. Its O is bonded to 1 Al of the surface; 1 of its N is bonded to 1 Al and 2 Ni of the surface; 1 of its N is bonded to 1 Ni of the surface.", "structure_from": "r²SCAN+rVV10 in our DFT code relaxed it, after a search with a learned potential. It's the lowest structure found in which the adsorbate stays whole, but the search also met a lower product of a reaction. In that functional it lies at -1.37 eV from the clean slab and the free adsorbate.", "series": ["Core levels after adsorption of oxidants on bare NiAl(110), changing the oxidant", "Core levels after adsorption of N2O on bare silicides and aluminides, changing the compound"], "slab": "The slab was cut from the bulk crystal, with 4 atomic layers. The lowest 2 are held at the bulk's places. Here its cell has 32 Ni, 32 Al, 2 N and O in all, on 0.92 nm², which makes 1.08 of the added species per nm².", "definition": "A binding energy is the energy that takes one electron out of that atom's core shell, with the other electrons relaxed and the nuclei held, as in the main line of an X-ray photoelectron spectrum (XPS). It counts from the Fermi level. For a shift from a gas, the clean face's work function is added. A shift is this line less the other, so that a positive one is a higher binding energy. Its initial-state part is the change in the depth of the shell's Kohn–Sham level without a hole, and its final-state part is the rest, which is negative where the hole is better screened. Satellites, multiplets and vibrations are left out.", "method": "Plane-wave PAW DFT in VASP 6.6.1, in r²SCAN, RPBE and PBEsol, all on that one structure, with a cutoff of 450 eV, real-space projectors, Gaussian smearing of 0.15 eV, a Γ-centred 3×3 mesh, and the Coulomb kernel cut off across the vacuum. The PAW files are Ni, Al_GW, N_GW and O. Each energy is the difference of two self-consistent total energies, with and without the hole (ΔSCF). The hole is spherical and has no spin, and the rest of the core is frozen. The runs have no spin. The electron goes to the Fermi level. Our own classical correction, for a charge and its mirror image with the calculated dipole, takes out the repulsion of the hole's periodic images. Charges are Bader's, from critic2, and count the hole's own. They're only a rough guide to a shift, since a hole makes its atom's basin swell, and the border between two atoms of one element moves easily. So a species' gain of Bader electrons overstates what the hole draws from the slab, most of all where its atom is bonded to the surface. A bond here is a distance within about 0.4 Å of the sum of two covalent radii.", "scale": "The calculation gives only differences, so each functional is made to match one measured line of each element, which no shift depends on: O 1s at 539.9 eV in H2O gas (as given by Ozaki et al., 2016); N 1s at 405.52 eV in NH3 gas (as given by Jana and Herbert, 2023); Ni 2p3/2 at 852.8 eV from the Fermi level in NiAl (as given by Hsu et al., 1988); Al 2p3/2 at 72.7 eV from the Fermi level in aluminium (as given by Preobrajenski et al., 2021).", "known_errors": "Our lab check was on faces of metals, clean and with atoms or small molecules. r²SCAN missed 19 measured shifts of the substrate's own top atoms by 0.07 eV on average, or 20% of their mean size (RPBE by 0.06 eV and PBEsol by 0.06 eV), and by 0.1 at most, and had the right sign in 15 of the 15 of 0.2 eV or more. It missed 34 binding energies by 0.20 eV on average, or 0.05% (RPBE by 0.26 eV and PBEsol by 0.27 eV), and by 0.7 at most. In a change of those from one species or surface to another it missed by 0.29 eV, or 23% of the changes' mean size. That met our own marks. It had no case like this one, with such a species on this sort of substrate, so these values' errors may be larger. The scale of Al is set in a metallic crystal, and carries over to other materials less well. On such scales r²SCAN's binding energies of gases were off from measurements by -0.1 to +0.1 eV for Sn, -1.2 to -0.3 eV for Ti, -1.1 to -0.3 eV for Cr, +0.3 to +0.4 eV for Fe and +0.2 to +0.9 eV for Co (at most 0.3%), and no other element was tested. A distance between such a line and another element's has that error too, and shifts between like compounds should be surer. On the molecules by which we chose the PAW files, r²SCAN's shifts differed on average from those of all-electron PySCF, whose whole core relaxes, by 0.03 eV for O (2%; 8 molecules; 0.05 eV in the final-state part alone), 0.04 eV for N (1%; 8 molecules; 0.02 eV in the final-state part alone), 0.08 eV for Ni (8%; 3 molecules; 0.23 eV in the final-state part alone) and 0.15 eV for Al (6%; 6 molecules; 0.09 eV in the final-state part alone). In tests on Al, Cu or Ru, a line moved by 0.02 eV on average and 0.07 at most with the holes twice as far apart, at the same coverage (6 holes, in PBEsol); by 0.01 eV on average and 0.02 at most with a finer k-mesh (6 holes, in PBEsol); by 0.04 eV on average and 0.14 at most with a cutoff of 600 eV and exact projectors (6 holes, in r²SCAN). At the top of a tall species the holes' distance moved one by 0.11 eV. No thicker slab of a metal was tested. No shift of a surface species from a free molecule was checked against measurements, and such a one also has the error of the face's vacuum level. The lines are for this coverage, and include the field of the species in the other cells. In three PBEsol tests outside metals, a quarter of the coverage moved a line by 0.14 to 0.37 eV, or 14 to 27% of the species' change to the vacuum level. A line also depends on its structure: bonds 0.02 Å shorter moved one molecule's Hf 4f by 0.22 eV.", "substrate": {"about": "Its own lines are of a hole in a supercell of 128 atoms of the bulk crystal, at the slab's calculated lattice. The scales' crystals have lattices of their own, so even a pure metal's line can differ a little from the one that sets its scale.", "binding_energy_eV": {"Ni 2p3/2": {"r²SCAN": 852.87, "RPBE": 852.87, "PBEsol": 852.87}, "Al 2p3/2": {"r²SCAN": 72.42, "RPBE": 72.48, "PBEsol": 72.46}}, "clean_face's_work_function_eV": {"r²SCAN": 4.83, "RPBE": 4.62, "PBEsol": 4.81}, "work_function_with_the_species_in_r²SCAN_eV": 5.21}, "lines": [{"line": "O 1s", "atom": "O1", "which_is": "O in N2O, bonded to N, and to Al of the surface", "atoms_like_it_with_itself": 1, "bond_lengths_ang": {"N": [1.37], "surface Al": [1.82]}, "height_over_the_clean_face's_outermost_heavy_atom_ang": 1.8, "binding_energy_eV": {"r²SCAN": 530.5, "RPBE": 530.56, "PBEsol": 530.74}, "shifts": [{"from": "free N2O's O bonded to N", "eV": {"r²SCAN": -6.48, "RPBE": -6.46, "PBEsol": -6.27}, "initial-state_part_in_r²SCAN_eV": -2.05, "final-state_part_in_r²SCAN_eV": -4.43}], "in_r²SCAN": {"bader_charge_without_and_with_the_hole_e": [-0.9, -0.58], "species'_gain_of_bader_electrons_with_the_hole": 0.63, "correction_for_the_hole's_images_already_included_eV": -0.01}}, {"line": "N 1s", "atom": "N2", "which_is": "N in N2O, bonded to N, and to Al and 2 Ni of the surface", "atoms_like_it_with_itself": 1, "bond_lengths_ang": {"N": [1.29], "surface Al": [1.89], "surface Ni": [1.92, 2.11]}, "height_over_the_clean_face's_outermost_heavy_atom_ang": 1.0, "binding_energy_eV": {"r²SCAN": 398.05, "RPBE": 398.08, "PBEsol": 398.3}, "shifts": [{"from": "free N2O's N bonded to N", "eV": {"r²SCAN": -5.64, "RPBE": -5.57, "PBEsol": -5.36}, "initial-state_part_in_r²SCAN_eV": -0.57, "final-state_part_in_r²SCAN_eV": -5.07}], "in_r²SCAN": {"bader_charge_without_and_with_the_hole_e": [-0.93, -0.99], "species'_gain_of_bader_electrons_with_the_hole": 0.78, "correction_for_the_hole's_images_already_included_eV": 0.0}}, {"line": "N 1s", "atom": "N3", "which_is": "N in N2O, bonded to N and O, and to Ni of the surface", "atoms_like_it_with_itself": 1, "bond_lengths_ang": {"N": [1.29], "O": [1.37], "surface Ni": [2.06]}, "height_over_the_clean_face's_outermost_heavy_atom_ang": 1.7, "binding_energy_eV": {"r²SCAN": 399.52, "RPBE": 399.52, "PBEsol": 399.7}, "shifts": [{"from": "free N2O's N bonded to N and O", "eV": {"r²SCAN": -8.25, "RPBE": -8.06, "PBEsol": -7.88}, "initial-state_part_in_r²SCAN_eV": -2.77, "final-state_part_in_r²SCAN_eV": -5.48}], "in_r²SCAN": {"bader_charge_without_and_with_the_hole_e": [0.08, -0.3], "species'_gain_of_bader_electrons_with_the_hole": 0.94, "correction_for_the_hole's_images_already_included_eV": 0.0}}, {"line": "Ni 2p3/2", "atom": "Ni4", "which_is": "surface Ni bonded to 6 Al and 3 Ni, and to 2 N of the species", "atoms_like_it_with_itself": 1, "bond_lengths_ang": {"Al": [2.35, 2.38, 2.48, 2.51, 2.63, 2.8], "Ni": [2.73, 2.75, 2.83], "species N": [2.06, 2.11]}, "height_over_the_clean_face's_outermost_heavy_atom_ang": -0.1, "binding_energy_eV": {"r²SCAN": 852.57, "RPBE": 852.58, "PBEsol": 852.59}, "shifts": [{"from": "the substrate's own line", "eV": {"r²SCAN": -0.3, "RPBE": -0.3, "PBEsol": -0.28}, "initial-state_part_in_r²SCAN_eV": -0.32, "final-state_part_in_r²SCAN_eV": 0.02}], "in_r²SCAN": {"bader_charge_without_and_with_the_hole_e": [-1.08, -0.47], "correction_for_the_hole's_images_already_included_eV": 0.0}}, {"line": "Al 2p3/2", "atom": "Al5", "which_is": "surface Al bonded to 6 Ni and 3 Al, and to O of the species", "atoms_like_it_with_itself": 1, "bond_lengths_ang": {"Ni": [2.39, 2.46, 2.61, 2.62, 2.62, 2.8], "Al": [2.84, 2.96, 2.98], "species O": [1.82]}, "height_over_the_clean_face's_outermost_heavy_atom_ang": 0.2, "binding_energy_eV": {"r²SCAN": 72.66, "RPBE": 72.71, "PBEsol": 72.69}, "shifts": [{"from": "the substrate's own line", "eV": {"r²SCAN": 0.24, "RPBE": 0.24, "PBEsol": 0.23}, "initial-state_part_in_r²SCAN_eV": 0.24, "final-state_part_in_r²SCAN_eV": 0.0}], "in_r²SCAN": {"bader_charge_without_and_with_the_hole_e": [1.88, 0.64], "correction_for_the_hole's_images_already_included_eV": 0.0}}, {"line": "Ni 2p3/2", "atom": "Ni6", "which_is": "surface Ni bonded to 6 Al and 3 Ni, and to N of the species", "atoms_like_it_with_itself": 1, "bond_lengths_ang": {"Al": [2.36, 2.4, 2.46, 2.48, 2.62, 2.73], "Ni": [2.72, 2.77, 2.82], "species N": [1.92]}, "height_over_the_clean_face's_outermost_heavy_atom_ang": -0.1, "binding_energy_eV": {"r²SCAN": 852.62, "RPBE": 852.63, "PBEsol": 852.63}, "shifts": [{"from": "the substrate's own line", "eV": {"r²SCAN": -0.25, "RPBE": -0.25, "PBEsol": -0.24}, "initial-state_part_in_r²SCAN_eV": -0.16, "final-state_part_in_r²SCAN_eV": -0.09}], "in_r²SCAN": {"bader_charge_without_and_with_the_hole_e": [-1.22, -0.56], "correction_for_the_hole's_images_already_included_eV": 0.0}}, {"line": "Al 2p3/2", "atom": "Al7", "which_is": "surface Al bonded to 6 Ni and 4 Al, and to N of the species", "atoms_like_it_with_itself": 1, "bond_lengths_ang": {"Ni": [2.39, 2.4, 2.56, 2.56, 2.63, 2.73], "Al": [2.86, 2.92, 2.92, 3.01], "species N": [1.89]}, "height_over_the_clean_face's_outermost_heavy_atom_ang": 0.1, "binding_energy_eV": {"r²SCAN": 72.68, "RPBE": 72.72, "PBEsol": 72.72}, "shifts": [{"from": "the substrate's own line", "eV": {"r²SCAN": 0.26, "RPBE": 0.25, "PBEsol": 0.26}, "initial-state_part_in_r²SCAN_eV": 0.29, "final-state_part_in_r²SCAN_eV": -0.03}], "in_r²SCAN": {"bader_charge_without_and_with_the_hole_e": [1.85, 0.58], "correction_for_the_hole's_images_already_included_eV": 0.0}}], "agreement_of_the_functionals": {"shifts_whose_sign_they_agree_on": 7, "shifts_whose_sign_they_disagree_on": 0, "their_mean_span": "0.13 eV, or 4% of the shifts' mean size"}, "clean_face's_top_atoms'_binding_energies_in_r²SCAN_eV": ["Al bonded to 6 Ni and 4 Al, 0.0 Å deep: 72.25", "Ni bonded to 6 Al and 4 Ni, 0.2 Å deep: 852.50", "Al bonded to 8 Ni and 6 Al, 2.1 Å deep: 72.27", "Ni bonded to 8 Al and 6 Ni, 2.1 Å deep: 852.83"], "structure": {"about": "In Å, with z along the outward normal. The atoms with lines are numbered, and the rest of the species and the slab's nearest atoms follow.", "cell_ang": [[11.43, 0.0, 0.0], [-5.715, 8.082, 0.0], [0.0, 0.0, 18.0]], "atoms": ["O1 0.00 0.00 0.00", "N2 0.49 2.00 -0.82", "N3 -0.34 1.32 -0.09", "Ni4 -1.25 1.56 -1.92", "Al5 0.42 -0.66 -1.64", "Ni6 1.95 1.44 -1.93", "Al7 0.35 3.64 -1.74", "Al -2.52 1.47 -3.90", "Al 3.23 1.47 -3.91", "Al -2.57 3.54 -1.80", "Ni 1.81 -2.57 -2.02", "Ni -1.09 5.53 -2.01", "Ni 1.81 5.52 -2.01", "Al 3.26 -0.56 -1.78", "Ni -1.09 -2.56 -2.02", "Al 3.27 3.52 -1.81", "Al 0.36 1.48 -3.84", "Al -2.55 -0.54 -1.82", "Ni 1.77 3.49 -3.86", "Ni -1.06 3.49 -3.87", "Ni 1.78 -0.54 -3.87", "Ni -1.02 -0.53 -3.82", "Ni 4.67 1.48 -2.00", "Ni -3.98 1.49 -1.99", "Al 0.36 5.52 -3.90", "Al 0.36 -2.57 -3.90"]}, "run_times": ["the ground state of a slab in VASP, in PBEsol and then RPBE and then r²SCAN (67 atoms): 953 s on 16 vCPUs (AMD EPYC).", "a core hole of a slab in VASP, in PBEsol and then RPBE and then r²SCAN, 7 runs (67 atoms): 592 to 963 s each on 16 vCPUs (AMD EPYC, Intel Xeon)."]}